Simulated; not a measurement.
{"material": "amorphous B₀.₆Hf₀.₄O₁.₇ on 4H-SiC", "family": "amorphous insulators on GaN and silicon carbide", "design": {"channel": "4H-SiC", "host": "B", "guest": "Hf", "share": 0.4, "nitrogen": 0}, "what": "one periodic stack of amorphous B₀.₆Hf₀.₄O₁.₇ and 4H-SiC(0001), with two interfaces", "formula": "Hf16B24C120H24O80Si120", "method": "Quenched from the melt with the learned potential PET-MAD, and partly relaxed in r²SCAN with the channel's inner planes held. The barriers use this stack's line-up, HSE06 edges for the channel, and dielectric-dependent PBE0 edges for the vibrating glass. The channel is two mirrored halves, whose backs are capped with hydrogen and face each other across a gap.", "check_against_measurements": {"summary": "Barriers for holes were compared with 18 photoemission values from three groups, mostly of simple oxides on GaN. A change of insulator within one group's values was 0.63 eV off, against 1.03 eV for predicting no change, but among the metal oxides alone it was hardly better than predicting no change. Barriers for electrons failed the same check (1.6 eV off, no better than no change), and oxynitrides, the interface's own dipole and the other properties are unchecked.", "properties": {"barrier for holes": {"bar": "missed, with an error in a change of 0.63 eV, where 0.5 was allowed and predicting no change gives 1.03", "least_change_taken_as_resolved": "0.65 eV"}}, "failed": {"barrier for electrons": "an error in a change of 1.63 eV, against a bar of 0.50 and 1.60 for predicting no change"}}, "known_limit": "Against 12 measured cases on GaN and SiC, ten of this method's conduction edges were within about 0.8 eV, as often high as low. MgO's was about 3 eV too low, and that of an oxide of Al and Ti 1.5 eV too high. So a change in the barrier for electrons between insulators was no better than predicting none.", "caveats": ["By our own rule, a cell is partly crystallised if its cations' strongest Bragg peak is over half a perfect crystal's. Glassy ones have 0.15 to 0.4 of it, and some lie between.", "The hybrid's gaps of these glasses can miss those of real films by about 2 eV either way. Silica's is 9.9 eV against a measured 8.9 (Afanas'ev and Stesmans, 2000), and MgO's barriers on GaN are 2.3 eV for holes and 0.1 for electrons, against a measured 1.2 and 2.8 (Supardan and colleagues, 2019)."], "quench_ps": 13.8, "partly_crystallised": false, "strongest_bragg_peak_of_the_cations": 0.204, "barriers_ev": {"electrons": 1.929, "holes": 2.821}, "r2scan_gap_at_one_k_point_ev": 3.089, "largest_force_left_ev_angstrom": 0.089, "structure_from_learned_potential": {"lattice_angstrom": [[9.228, 5.328, 0.0], [-9.228, 5.328, 0.0], [0.0, 0.0, 45.783]], "sites_fractional": [["Si", 0.0071, 0.4971, 0.597], ["Si", 0.1584, 0.826, 0.6006], ["Si", 0.9968, 0.9977, 0.5996], ["Si", 0.1669, 0.3334, 0.5958], ["Si", 0.3367, 0.673, 0.5993], ["Si", 0.3307, 0.1679, 0.5992], ["Si", 0.4977, 0.4989, 0.5982], ["Si", 0.6658, 0.8305, 0.5985], ["Si", 0.4943, 0.9927, 0.5997], ["Si", 0.6589, 0.3298, 0.5991], ["Si", 0.8324, 0.6654, 0.5985], ["Si", 0.8301, 0.1648, 0.5977], ["C", 0.1677, 0.667, 0.5847], ["C", 0.3281, 0.9962, 0.5869], ["C", 0.1632, 0.1643, 0.5849], ["C", 0.3326, 0.5036, 0.5847], ["C", 0.5015, 0.8333, 0.5844], ["C", 0.4975, 0.3323, 0.584], ["C", 0.6664, 0.6644, 0.5846], ["C", 0.8318, 0.9992, 0.585], ["C", 0.6611, 0.1634, 0.586], ["C", 0.8345, 0.4967, 0.5868], ["C", 0.9981, 0.8321, 0.5851], ["C", 0.9978, 0.3297, 0.5834], ["Si", 0.1672, 0.6672, 0.5436], ["Si", 0.332, 0.999, 0.5446], ["Si", 0.1659, 0.1657, 0.5436], ["Si", 0.3336, 0.5014, 0.5435], ["Si", 0.5003, 0.8332, 0.5436], ["Si", 0.4995, 0.333, 0.5435], ["Si", 0.6667, 0.6664, 0.5436], ["Si", 0.8332, 0.9997, 0.5437], ["Si", 0.6648, 0.1656, 0.544], ["Si", 0.8333, 0.4994, 0.5441], ["Si", 1.0, 0.8334, 0.5439], ["Si", 0.9995, 0.3326, 0.5427], ["C", 0.1667, 0.5, 0.5299], ["C", 0.3333, 0.8333, 0.5299], ["C", 0.1667, 1.0, 0.5299], ["C", 0.3333, 0.3333, 0.5299], ["C", 0.5, 0.6667, 0.5299], ["C", 0.5, 0.1667, 0.5299], ["C", 0.6667, 0.5, 0.5299], ["C", 0.8333, 0.8333, 0.5299], ["C", 0.6667, 1.0, 0.5299], ["C", 0.8333, 0.3333, 0.5299], ["C", 0.0, 0.6667, 0.5299], ["C", 0.0, 0.1667, 0.5299], ["Si", 0.1667, 0.5, 0.4886], ["Si", 0.3333, 0.8333, 0.4886], ["Si", 0.1667, 1.0, 0.4886], ["Si", 0.3333, 0.3333, 0.4886], ["Si", 0.5, 0.6667, 0.4886], ["Si", 0.5, 0.1667, 0.4886], ["Si", 0.6667, 0.5, 0.4886], ["Si", 0.8333, 0.8333, 0.4886], ["Si", 0.6667, 1.0, 0.4886], ["Si", 0.8333, 0.3333, 0.4886], ["Si", 0.0, 0.6667, 0.4886], ["Si", 0.0, 0.1667, 0.4886], ["C", 0.1667, 0.6667, 0.4748], ["C", 0.3333, 0.0, 0.4748], ["C", 0.1667, 0.1667, 0.4748], ["C", 0.3333, 0.5, 0.4748], ["C", 0.5, 0.8333, 0.4748], ["C", 0.5, 0.3333, 0.4748], ["C", 0.6667, 0.6667, 0.4748], ["C", 0.8333, 0.0, 0.4748], ["C", 0.6667, 0.1667, 0.4748], ["C", 0.8333, 0.5, 0.4748], ["C", 0.0, 0.8333, 0.4748], ["C", 0.0, 0.3333, 0.4748], ["Si", 0.1667, 0.6667, 0.4336], ["Si", 0.3333, 0.0, 0.4336], ["Si", 0.1667, 0.1667, 0.4336], ["Si", 0.3333, 0.5, 0.4336], ["Si", 0.5, 0.8333, 0.4336], ["Si", 0.5, 0.3333, 0.4336], ["Si", 0.6667, 0.6667, 0.4336], ["Si", 0.8333, 0.0, 0.4336], ["Si", 0.6667, 0.1667, 0.4336], ["Si", 0.8333, 0.5, 0.4336], ["Si", 0.0, 0.8333, 0.4336], ["Si", 0.0, 0.3333, 0.4336], ["C", 1.0, 0.5, 0.4199], ["C", 0.1667, 0.8333, 0.4199], ["C", 0.0, 0.0, 0.4199], ["C", 0.1667, 0.3333, 0.4199], ["C", 0.3333, 0.6667, 0.4199], ["C", 0.3333, 0.1667, 0.4199], ["C", 0.5, 0.5, 0.4199], ["C", 0.6667, 0.8333, 0.4199], ["C", 0.5, 1.0, 0.4199], ["C", 0.6667, 0.3333, 0.4199], ["C", 0.8333, 0.6667, 0.4199], ["C", 0.8333, 0.1667, 0.4199], ["Si", 1.0, 0.5, 0.3786], ["Si", 0.1667, 0.8333, 0.3786], ["Si", 0.0, 0.0, 0.3786], ["Si", 0.1667, 0.3333, 0.3786], ["Si", 0.3333, 0.6667, 0.3786], ["Si", 0.3333, 0.1667, 0.3786], ["Si", 0.5, 0.5, 0.3786], ["Si", 0.6667, 0.8333, 0.3786], ["Si", 0.5, 1.0, 0.3786], ["Si", 0.6667, 0.3333, 0.3786], ["Si", 0.8333, 0.6667, 0.3786], ["Si", 0.8333, 0.1667, 0.3786], ["C", 0.1667, 0.6667, 0.3648], ["C", 0.3333, 0.0, 0.3648], ["C", 0.1667, 0.1667, 0.3648], ["C", 0.3333, 0.5, 0.3648], ["C", 0.5, 0.8333, 0.3648], ["C", 0.5, 0.3333, 0.3648], ["C", 0.6667, 0.6667, 0.3648], ["C", 0.8333, 0.0, 0.3648], ["C", 0.6667, 0.1667, 0.3648], ["C", 0.8333, 0.5, 0.3648], ["C", 0.0, 0.8333, 0.3648], ["C", 0.0, 0.3333, 0.3648], ["H", 0.1667, 0.6667, 0.3414], ["H", 0.3333, 0.0, 0.3414], ["H", 0.1667, 0.1667, 0.3414], ["H", 0.3333, 0.5, 0.3414], ["H", 0.5, 0.8333, 0.3414], ["H", 0.5, 0.3333, 0.3414], ["H", 0.6667, 0.6667, 0.3414], ["H", 0.8333, 0.0, 0.3414], ["H", 0.6667, 0.1667, 0.3414], ["H", 0.8333, 0.5, 0.3414], ["H", 0.0, 0.8333, 0.3414], ["H", 0.0, 0.3333, 0.3414], ["Si", 0.9981, 0.4963, 0.0008], ["Si", 0.1694, 0.8305, 0.9988], ["Si", 0.9961, 0.0003, 0.9984], ["Si", 0.16, 0.3362, 0.9997], ["Si", 0.3299, 0.67, 0.0007], ["Si", 0.3353, 0.1717, 0.0002], ["Si", 0.4988, 0.5029, 0.0004], ["Si", 0.6631, 0.8335, 0.0012], ["Si", 0.5033, 0.0038, 0.0006], ["Si", 0.6583, 0.3336, 0.0003], ["Si", 0.8311, 0.6664, 0.9988], ["Si", 0.8239, 0.1647, 0.0002], ["C", 0.1627, 0.665, 0.0147], ["C", 0.3331, 0.0015, 0.0126], ["C", 0.1648, 0.1683, 0.0118], ["C", 0.3303, 0.5017, 0.013], ["C", 0.4978, 0.835, 0.0144], ["C", 0.497, 0.3364, 0.015], ["C", 0.6663, 0.668, 0.0144], ["C", 0.8313, 0.0009, 0.0134], ["C", 0.6636, 0.1704, 0.0148], ["C", 0.8304, 0.499, 0.0124], ["C", 0.0015, 0.8345, 0.0116], ["C", 0.9931, 0.3289, 0.0145], ["Si", 0.1659, 0.6665, 0.0553], ["Si", 0.3333, 0.0001, 0.0545], ["Si", 0.1662, 0.1669, 0.0543], ["Si", 0.3328, 0.5003, 0.0547], ["Si", 0.4996, 0.8336, 0.0553], ["Si", 0.4996, 0.3339, 0.0555], ["Si", 0.6668, 0.6668, 0.0551], ["Si", 0.8334, 0.0003, 0.0548], ["Si", 0.6663, 0.1677, 0.0554], ["Si", 0.8326, 0.4998, 0.0545], ["Si", 0.0004, 0.8335, 0.0541], ["Si", 0.9986, 0.3322, 0.0553], ["C", 0.1667, 0.5, 0.0686], ["C", 0.3333, 0.8333, 0.0686], ["C", 0.1667, 1.0, 0.0686], ["C", 0.3333, 0.3333, 0.0686], ["C", 0.5, 0.6667, 0.0686], ["C", 0.5, 0.1667, 0.0686], ["C", 0.6667, 0.5, 0.0686], ["C", 0.8333, 0.8333, 0.0686], ["C", 0.6667, 1.0, 0.0686], ["C", 0.8333, 0.3333, 0.0686], ["C", 0.0, 0.6667, 0.0686], ["C", 0.0, 0.1667, 0.0686], ["Si", 0.1667, 0.5, 0.11], ["Si", 0.3333, 0.8333, 0.11], ["Si", 0.1667, 1.0, 0.11], ["Si", 0.3333, 0.3333, 0.11], ["Si", 0.5, 0.6667, 0.11], ["Si", 0.5, 0.1667, 0.11], ["Si", 0.6667, 0.5, 0.11], ["Si", 0.8333, 0.8333, 0.11], ["Si", 0.6667, 1.0, 0.11], ["Si", 0.8333, 0.3333, 0.11], ["Si", 0.0, 0.6667, 0.11], ["Si", 0.0, 0.1667, 0.11], ["C", 0.1667, 0.6667, 0.1238], ["C", 0.3333, 0.0, 0.1238], ["C", 0.1667, 0.1667, 0.1238], ["C", 0.3333, 0.5, 0.1238], ["C", 0.5, 0.8333, 0.1238], ["C", 0.5, 0.3333, 0.1238], ["C", 0.6667, 0.6667, 0.1238], ["C", 0.8333, 0.0, 0.1238], ["C", 0.6667, 0.1667, 0.1238], ["C", 0.8333, 0.5, 0.1238], ["C", 0.0, 0.8333, 0.1238], ["C", 0.0, 0.3333, 0.1238], ["Si", 0.1667, 0.6667, 0.165], ["Si", 0.3333, 0.0, 0.165], ["Si", 0.1667, 0.1667, 0.165], ["Si", 0.3333, 0.5, 0.165], ["Si", 0.5, 0.8333, 0.165], ["Si", 0.5, 0.3333, 0.165], ["Si", 0.6667, 0.6667, 0.165], ["Si", 0.8333, 0.0, 0.165], ["Si", 0.6667, 0.1667, 0.165], ["Si", 0.8333, 0.5, 0.165], ["Si", 0.0, 0.8333, 0.165], ["Si", 0.0, 0.3333, 0.165], ["C", 1.0, 0.5, 0.1786], ["C", 0.1667, 0.8333, 0.1786], ["C", 0.0, 0.0, 0.1786], ["C", 0.1667, 0.3333, 0.1786], ["C", 0.3333, 0.6667, 0.1786], ["C", 0.3333, 0.1667, 0.1786], ["C", 0.5, 0.5, 0.1786], ["C", 0.6667, 0.8333, 0.1786], ["C", 0.5, 1.0, 0.1786], ["C", 0.6667, 0.3333, 0.1786], ["C", 0.8333, 0.6667, 0.1786], ["C", 0.8333, 0.1667, 0.1786], ["Si", 1.0, 0.5, 0.22], ["Si", 0.1667, 0.8333, 0.22], ["Si", 0.0, 0.0, 0.22], ["Si", 0.1667, 0.3333, 0.22], ["Si", 0.3333, 0.6667, 0.22], ["Si", 0.3333, 0.1667, 0.22], ["Si", 0.5, 0.5, 0.22], ["Si", 0.6667, 0.8333, 0.22], ["Si", 0.5, 1.0, 0.22], ["Si", 0.6667, 0.3333, 0.22], ["Si", 0.8333, 0.6667, 0.22], ["Si", 0.8333, 0.1667, 0.22], ["C", 0.1667, 0.6667, 0.2338], ["C", 0.3333, 0.0, 0.2338], ["C", 0.1667, 0.1667, 0.2338], ["C", 0.3333, 0.5, 0.2338], ["C", 0.5, 0.8333, 0.2338], ["C", 0.5, 0.3333, 0.2338], ["C", 0.6667, 0.6667, 0.2338], ["C", 0.8333, 0.0, 0.2338], ["C", 0.6667, 0.1667, 0.2338], ["C", 0.8333, 0.5, 0.2338], ["C", 0.0, 0.8333, 0.2338], ["C", 0.0, 0.3333, 0.2338], ["H", 0.1667, 0.6667, 0.2571], ["H", 0.3333, 0.0, 0.2571], ["H", 0.1667, 0.1667, 0.2571], ["H", 0.3333, 0.5, 0.2571], ["H", 0.5, 0.8333, 0.2571], ["H", 0.5, 0.3333, 0.2571], ["H", 0.6667, 0.6667, 0.2571], ["H", 0.8333, 0.0, 0.2571], ["H", 0.6667, 0.1667, 0.2571], ["H", 0.8333, 0.5, 0.2571], ["H", 0.0, 0.8333, 0.2571], ["H", 0.0, 0.3333, 0.2571], ["B", 0.9279, 0.459, 0.7186], ["Hf", 0.0575, 0.9615, 0.8194], ["O", 0.991, 0.533, 0.8291], ["O", 0.0896, 0.0061, 0.7779], ["O", 0.4861, 0.4941, 0.6329], ["O", 0.9877, 0.0026, 0.9628], ["O", 0.6537, 0.1244, 0.9214], ["O", 0.6135, 0.1281, 0.7368], ["O", 0.139, 0.3491, 0.9645], ["O", 0.7384, 0.6981, 0.7528], ["O", 0.3612, 0.1955, 0.9643], ["B", 0.3862, 0.8538, 0.8994], ["O", 0.1311, 0.5919, 0.7711], ["Hf", 0.5643, 0.1795, 0.8891], ["O", 0.0953, 0.0185, 0.7284], ["O", 0.5091, 0.5098, 0.9648], ["Hf", 0.9004, 0.9738, 0.8787], ["O", 0.8349, 0.1754, 0.6332], ["O", 0.4787, 0.9648, 0.6353], ["O", 0.634, 0.7033, 0.6955], ["O", 0.8655, 0.7465, 0.7995], ["O", 0.2944, 0.3511, 0.9062], ["B", 0.2558, 0.1485, 0.8595], ["O", 0.7915, 0.4394, 0.7884], ["O", 0.5625, 0.1629, 0.8426], ["Hf", 0.7707, 0.3605, 0.8355], ["O", 0.4911, 0.2985, 0.9204], ["B", 0.4925, 0.2785, 0.9513], ["Hf", 0.4297, 0.9273, 0.7199], ["O", 0.0585, 0.4081, 0.9213], ["Hf", 0.6946, 0.5707, 0.7181], ["Hf", 0.9887, 0.6406, 0.6649], ["B", 0.675, 0.8394, 0.7048], ["O", 0.0395, 0.4863, 0.6335], ["O", 0.8205, 0.4783, 0.7297], ["Hf", 0.0992, 0.3148, 0.8899], ["O", 0.6081, 0.8905, 0.7227], ["O", 0.3923, 0.9373, 0.8208], ["B", 0.6791, 0.3923, 0.6605], ["Hf", 0.729, 0.6901, 0.8372], ["O", 0.819, 0.4448, 0.6675], ["O", 0.5293, 0.0179, 0.9651], ["O", 0.684, 0.8151, 0.8668], ["O", 0.4824, 0.8192, 0.8863], ["O", 0.2446, 0.6949, 0.8372], ["O", 0.1259, 0.1264, 0.8698], ["B", 0.0535, 0.1274, 0.7383], ["O", 0.9994, 0.3132, 0.6703], ["O", 0.9798, 0.98, 0.6352], ["O", 0.915, 0.0757, 0.7461], ["O", 0.6873, 0.4975, 0.8415], ["Hf", 0.9867, 0.6343, 0.7868], ["O", 0.1594, 0.3421, 0.632], ["B", 0.4791, 0.0858, 0.8186], ["O", 0.1298, 0.7889, 0.6358], ["Hf", 0.3779, 0.3418, 0.6637], ["Hf", 0.6324, 0.2994, 0.7617], ["O", 0.3158, 0.0242, 0.7177], ["O", 0.8059, 0.9504, 0.6936], ["O", 0.2981, 0.5918, 0.7372], ["Hf", 0.1646, 0.4318, 0.713], ["O", 0.1299, 0.4599, 0.8592], ["O", 0.9914, 0.1119, 0.9163], ["O", 0.6726, 0.8242, 0.634], ["B", 0.8529, 0.2137, 0.6618], ["O", 0.1946, 0.8194, 0.9634], ["O", 0.3818, 0.2262, 0.8766], ["O", 0.837, 0.2177, 0.8212], ["O", 0.9, 0.1618, 0.8677], ["O", 0.152, 0.2665, 0.735], ["O", 0.9314, 0.3354, 0.7265], ["O", 0.0395, 0.7859, 0.7534], ["O", 0.6244, 0.3227, 0.9643], ["O", 0.9337, 0.8298, 0.855], ["O", 0.0099, 0.484, 0.9654], ["O", 0.3457, 0.7035, 0.635], ["B", 0.6601, 0.0993, 0.9498], ["O", 0.8368, 0.6689, 0.6346], ["B", 0.944, 0.9976, 0.9349], ["O", 0.6565, 0.8291, 0.9656], ["O", 0.7486, 0.1595, 0.6816], ["B", 0.121, 0.5608, 0.8422], ["B", 0.3793, 0.2972, 0.9024], ["O", 0.393, 0.9772, 0.8907], ["B", 0.8825, 0.144, 0.8367], ["O", 0.3305, 0.8134, 0.7539], ["B", 0.404, 0.8343, 0.6505], ["B", 0.2552, 0.6658, 0.7549], ["B", 0.5659, 0.7584, 0.887], ["B", 0.7365, 0.7131, 0.7819], ["O", 0.8492, 0.868, 0.92], ["O", 0.8189, 0.6628, 0.9635], ["O", 0.8905, 0.7196, 0.6891], ["Hf", 0.6634, 0.6809, 0.9424], ["O", 0.2963, 0.4517, 0.6827], ["O", 0.5115, 0.1632, 0.7929], ["O", 0.1343, 0.8131, 0.8131], ["O", 0.2604, 0.097, 0.8331], ["O", 0.6311, 0.3213, 0.6344], ["Hf", 0.7828, 0.1113, 0.7216], ["B", 0.0729, 0.3846, 0.6451], ["B", 0.0734, 0.923, 0.7543], ["O", 0.7594, 0.3345, 0.8773], ["O", 0.5521, 0.402, 0.7416], ["B", 0.2688, 0.7598, 0.9494], ["O", 0.5578, 0.6543, 0.9049], ["O", 0.7928, 0.1533, 0.9645], ["Hf", 0.8242, 0.8309, 0.6599], ["O", 0.3231, 0.686, 0.9652], ["O", 0.2892, 0.7667, 0.9202], ["O", 0.324, 0.1851, 0.6338], ["O", 0.6277, 0.691, 0.8001], ["O", 0.3877, 0.8369, 0.68], ["B", 0.2295, 0.0768, 0.7104], ["O", 0.0477, 0.5581, 0.7021], ["B", 0.0683, 0.4122, 0.9504], ["O", 0.5882, 0.4101, 0.6799], ["O", 0.9128, 0.0359, 0.8279], ["O", 0.2503, 0.1711, 0.6901], ["B", 0.2599, 0.8177, 0.8238]]}, "structure_after_r2scan": {"lattice_angstrom": [[9.228, 5.328, 0.0], [-9.228, 5.328, 0.0], [0.0, 0.0, 45.783]], "sites_fractional": [["Si", 0.0093, 0.4969, 0.5969], ["Si", 0.1608, 0.8261, 0.6005], ["Si", 0.9987, 0.9975, 0.5992], ["Si", 0.1687, 0.3328, 0.5955], ["Si", 0.3388, 0.6729, 0.5994], ["Si", 0.3323, 0.1673, 0.5988], ["Si", 0.5001, 0.4988, 0.598], ["Si", 0.6683, 0.8304, 0.5986], ["Si", 0.4967, 0.9931, 0.5996], ["Si", 0.6608, 0.3294, 0.599], ["Si", 0.8345, 0.6642, 0.5983], ["Si", 0.8318, 0.1651, 0.5978], ["C", 0.1697, 0.6668, 0.5848], ["C", 0.3302, 0.9961, 0.5868], ["C", 0.1648, 0.1638, 0.5846], ["C", 0.3346, 0.5033, 0.5849], ["C", 0.5037, 0.8331, 0.5846], ["C", 0.4994, 0.3321, 0.5839], ["C", 0.6684, 0.6644, 0.5846], ["C", 0.8334, 0.9995, 0.5852], ["C", 0.663, 0.1634, 0.586], ["C", 0.8361, 0.4958, 0.5868], ["C", 0.9998, 0.8317, 0.585], ["C", 0.9993, 0.3293, 0.5834], ["Si", 0.1677, 0.6672, 0.5436], ["Si", 0.3323, 0.9989, 0.5446], ["Si", 0.1659, 0.1655, 0.5435], ["Si", 0.334, 0.5015, 0.5436], ["Si", 0.5007, 0.8331, 0.5437], ["Si", 0.4998, 0.3329, 0.5435], ["Si", 0.6671, 0.6664, 0.5436], ["Si", 0.8333, 0.9998, 0.5438], ["Si", 0.6651, 0.1655, 0.544], ["Si", 0.8337, 0.4992, 0.544], ["Si", 0.0003, 0.8334, 0.5439], ["Si", 0.9995, 0.3324, 0.5427], ["C", 0.1667, 0.5, 0.5299], ["C", 0.3333, 0.8333, 0.5299], ["C", 0.1667, 1.0, 0.5299], ["C", 0.3333, 0.3333, 0.5299], ["C", 0.5, 0.6667, 0.5299], ["C", 0.5, 0.1667, 0.5299], ["C", 0.6667, 0.5, 0.5299], ["C", 0.8333, 0.8333, 0.5299], ["C", 0.6667, 1.0, 0.5299], ["C", 0.8333, 0.3333, 0.5299], ["C", 0.0, 0.6667, 0.5299], ["C", 0.0, 0.1667, 0.5299], ["Si", 0.1667, 0.5, 0.4886], ["Si", 0.3333, 0.8333, 0.4886], ["Si", 0.1667, 1.0, 0.4886], ["Si", 0.3333, 0.3333, 0.4886], ["Si", 0.5, 0.6667, 0.4886], ["Si", 0.5, 0.1667, 0.4886], ["Si", 0.6667, 0.5, 0.4886], ["Si", 0.8333, 0.8333, 0.4886], ["Si", 0.6667, 1.0, 0.4886], ["Si", 0.8333, 0.3333, 0.4886], ["Si", 0.0, 0.6667, 0.4886], ["Si", 0.0, 0.1667, 0.4886], ["C", 0.1667, 0.6667, 0.4748], ["C", 0.3333, 0.0, 0.4748], ["C", 0.1667, 0.1667, 0.4748], ["C", 0.3333, 0.5, 0.4748], ["C", 0.5, 0.8333, 0.4748], ["C", 0.5, 0.3333, 0.4748], ["C", 0.6667, 0.6667, 0.4748], ["C", 0.8333, 0.0, 0.4748], ["C", 0.6667, 0.1667, 0.4748], ["C", 0.8333, 0.5, 0.4748], ["C", 0.0, 0.8333, 0.4748], ["C", 0.0, 0.3333, 0.4748], ["Si", 0.1667, 0.6667, 0.4336], ["Si", 0.3333, 0.0, 0.4336], ["Si", 0.1667, 0.1667, 0.4336], ["Si", 0.3333, 0.5, 0.4336], ["Si", 0.5, 0.8333, 0.4336], ["Si", 0.5, 0.3333, 0.4336], ["Si", 0.6667, 0.6667, 0.4336], ["Si", 0.8333, 0.0, 0.4336], ["Si", 0.6667, 0.1667, 0.4336], ["Si", 0.8333, 0.5, 0.4336], ["Si", 0.0, 0.8333, 0.4336], ["Si", 0.0, 0.3333, 0.4336], ["C", 1.0, 0.5, 0.4199], ["C", 0.1667, 0.8333, 0.4199], ["C", 0.0, 0.0, 0.4199], ["C", 0.1667, 0.3333, 0.4199], ["C", 0.3333, 0.6667, 0.4199], ["C", 0.3333, 0.1667, 0.4199], ["C", 0.5, 0.5, 0.4199], ["C", 0.6667, 0.8333, 0.4199], ["C", 0.5, 1.0, 0.4199], ["C", 0.6667, 0.3333, 0.4199], ["C", 0.8333, 0.6667, 0.4199], ["C", 0.8333, 0.1667, 0.4199], ["Si", 1.0, 0.5, 0.3786], ["Si", 0.1667, 0.8333, 0.3786], ["Si", 0.0, 0.0, 0.3786], ["Si", 0.1667, 0.3333, 0.3786], ["Si", 0.3333, 0.6667, 0.3786], ["Si", 0.3333, 0.1667, 0.3786], ["Si", 0.5, 0.5, 0.3786], ["Si", 0.6667, 0.8333, 0.3786], ["Si", 0.5, 1.0, 0.3786], ["Si", 0.6667, 0.3333, 0.3786], ["Si", 0.8333, 0.6667, 0.3786], ["Si", 0.8333, 0.1667, 0.3786], ["C", 0.1667, 0.6667, 0.3648], ["C", 0.3333, 0.0, 0.3648], ["C", 0.1667, 0.1667, 0.3648], ["C", 0.3333, 0.5, 0.3648], ["C", 0.5, 0.8333, 0.3648], ["C", 0.5, 0.3333, 0.3648], ["C", 0.6667, 0.6667, 0.3648], ["C", 0.8333, 0.0, 0.3648], ["C", 0.6667, 0.1667, 0.3648], ["C", 0.8333, 0.5, 0.3648], ["C", 0.0, 0.8333, 0.3648], ["C", 0.0, 0.3333, 0.3648], ["H", 0.1667, 0.6667, 0.3414], ["H", 0.3333, 0.0, 0.3414], ["H", 0.1667, 0.1667, 0.3414], ["H", 0.3333, 0.5, 0.3414], ["H", 0.5, 0.8333, 0.3414], ["H", 0.5, 0.3333, 0.3414], ["H", 0.6667, 0.6667, 0.3414], ["H", 0.8333, 0.0, 0.3414], ["H", 0.6667, 0.1667, 0.3414], ["H", 0.8333, 0.5, 0.3414], ["H", 0.0, 0.8333, 0.3414], ["H", 0.0, 0.3333, 0.3414], ["Si", 0.9999, 0.497, 0.0008], ["Si", 0.1715, 0.8313, 0.9988], ["Si", 0.9982, 0.001, 0.9988], ["Si", 0.1621, 0.3368, 0.9998], ["Si", 0.3317, 0.6702, 0.0006], ["Si", 0.3373, 0.1721, 0.0001], ["Si", 0.501, 0.5035, 0.0002], ["Si", 0.6649, 0.8334, 0.0011], ["Si", 0.5057, 0.0042, 0.0006], ["Si", 0.661, 0.3336, 0.0009], ["Si", 0.8335, 0.6671, 0.9989], ["Si", 0.8269, 0.1654, 0.0007], ["C", 0.1643, 0.6655, 0.0145], ["C", 0.335, 0.0021, 0.0124], ["C", 0.1666, 0.1688, 0.0118], ["C", 0.3324, 0.5022, 0.0128], ["C", 0.4995, 0.8351, 0.0142], ["C", 0.4987, 0.3369, 0.0149], ["C", 0.6681, 0.6684, 0.0143], ["C", 0.8329, 0.0008, 0.0135], ["C", 0.6657, 0.1705, 0.015], ["C", 0.8326, 0.4997, 0.0125], ["C", 0.0035, 0.8351, 0.0115], ["C", 0.9953, 0.3298, 0.0146], ["Si", 0.1661, 0.6664, 0.0552], ["Si", 0.3336, 0.0002, 0.0545], ["Si", 0.1666, 0.1671, 0.0543], ["Si", 0.3332, 0.5005, 0.0546], ["Si", 0.4998, 0.8335, 0.0552], ["Si", 0.4998, 0.3341, 0.0554], ["Si", 0.667, 0.6668, 0.0551], ["Si", 0.8335, 0.0001, 0.0549], ["Si", 0.6666, 0.1675, 0.0555], ["Si", 0.833, 0.4998, 0.0546], ["Si", 0.0008, 0.8335, 0.054], ["Si", 0.9988, 0.3323, 0.0553], ["C", 0.1667, 0.5, 0.0686], ["C", 0.3333, 0.8333, 0.0686], ["C", 0.1667, 1.0, 0.0686], ["C", 0.3333, 0.3333, 0.0686], ["C", 0.5, 0.6667, 0.0686], ["C", 0.5, 0.1667, 0.0686], ["C", 0.6667, 0.5, 0.0686], ["C", 0.8333, 0.8333, 0.0686], ["C", 0.6667, 1.0, 0.0686], ["C", 0.8333, 0.3333, 0.0686], ["C", 0.0, 0.6667, 0.0686], ["C", 0.0, 0.1667, 0.0686], ["Si", 0.1667, 0.5, 0.11], ["Si", 0.3333, 0.8333, 0.11], ["Si", 0.1667, 1.0, 0.11], ["Si", 0.3333, 0.3333, 0.11], ["Si", 0.5, 0.6667, 0.11], ["Si", 0.5, 0.1667, 0.11], ["Si", 0.6667, 0.5, 0.11], ["Si", 0.8333, 0.8333, 0.11], ["Si", 0.6667, 1.0, 0.11], ["Si", 0.8333, 0.3333, 0.11], ["Si", 0.0, 0.6667, 0.11], ["Si", 0.0, 0.1667, 0.11], ["C", 0.1667, 0.6667, 0.1238], ["C", 0.3333, 0.0, 0.1238], ["C", 0.1667, 0.1667, 0.1238], ["C", 0.3333, 0.5, 0.1238], ["C", 0.5, 0.8333, 0.1238], ["C", 0.5, 0.3333, 0.1238], ["C", 0.6667, 0.6667, 0.1238], ["C", 0.8333, 0.0, 0.1238], ["C", 0.6667, 0.1667, 0.1238], ["C", 0.8333, 0.5, 0.1238], ["C", 0.0, 0.8333, 0.1238], ["C", 0.0, 0.3333, 0.1238], ["Si", 0.1667, 0.6667, 0.165], ["Si", 0.3333, 0.0, 0.165], ["Si", 0.1667, 0.1667, 0.165], ["Si", 0.3333, 0.5, 0.165], ["Si", 0.5, 0.8333, 0.165], ["Si", 0.5, 0.3333, 0.165], ["Si", 0.6667, 0.6667, 0.165], ["Si", 0.8333, 0.0, 0.165], ["Si", 0.6667, 0.1667, 0.165], ["Si", 0.8333, 0.5, 0.165], ["Si", 0.0, 0.8333, 0.165], ["Si", 0.0, 0.3333, 0.165], ["C", 1.0, 0.5, 0.1786], ["C", 0.1667, 0.8333, 0.1786], ["C", 0.0, 0.0, 0.1786], ["C", 0.1667, 0.3333, 0.1786], ["C", 0.3333, 0.6667, 0.1786], ["C", 0.3333, 0.1667, 0.1786], ["C", 0.5, 0.5, 0.1786], ["C", 0.6667, 0.8333, 0.1786], ["C", 0.5, 1.0, 0.1786], ["C", 0.6667, 0.3333, 0.1786], ["C", 0.8333, 0.6667, 0.1786], ["C", 0.8333, 0.1667, 0.1786], ["Si", 1.0, 0.5, 0.22], ["Si", 0.1667, 0.8333, 0.22], ["Si", 0.0, 0.0, 0.22], ["Si", 0.1667, 0.3333, 0.22], ["Si", 0.3333, 0.6667, 0.22], ["Si", 0.3333, 0.1667, 0.22], ["Si", 0.5, 0.5, 0.22], ["Si", 0.6667, 0.8333, 0.22], ["Si", 0.5, 1.0, 0.22], ["Si", 0.6667, 0.3333, 0.22], ["Si", 0.8333, 0.6667, 0.22], ["Si", 0.8333, 0.1667, 0.22], ["C", 0.1667, 0.6667, 0.2338], ["C", 0.3333, 0.0, 0.2338], ["C", 0.1667, 0.1667, 0.2338], ["C", 0.3333, 0.5, 0.2338], ["C", 0.5, 0.8333, 0.2338], ["C", 0.5, 0.3333, 0.2338], ["C", 0.6667, 0.6667, 0.2338], ["C", 0.8333, 0.0, 0.2338], ["C", 0.6667, 0.1667, 0.2338], ["C", 0.8333, 0.5, 0.2338], ["C", 0.0, 0.8333, 0.2338], ["C", 0.0, 0.3333, 0.2338], ["H", 0.1667, 0.6667, 0.2571], ["H", 0.3333, 0.0, 0.2571], ["H", 0.1667, 0.1667, 0.2571], ["H", 0.3333, 0.5, 0.2571], ["H", 0.5, 0.8333, 0.2571], ["H", 0.5, 0.3333, 0.2571], ["H", 0.6667, 0.6667, 0.2571], ["H", 0.8333, 0.0, 0.2571], ["H", 0.6667, 0.1667, 0.2571], ["H", 0.8333, 0.5, 0.2571], ["H", 0.0, 0.8333, 0.2571], ["H", 0.0, 0.3333, 0.2571], ["B", 0.9426, 0.4538, 0.7184], ["Hf", 0.08, 0.9679, 0.8195], ["O", 0.014, 0.5394, 0.8304], ["O", 0.1203, 0.0108, 0.7782], ["O", 0.4937, 0.4946, 0.6329], ["O", 0.9918, 0.0046, 0.9631], ["O", 0.6638, 0.1285, 0.9216], ["O", 0.6383, 0.1272, 0.7382], ["O", 0.1422, 0.3507, 0.9646], ["O", 0.7643, 0.6985, 0.7524], ["O", 0.366, 0.197, 0.9642], ["B", 0.4034, 0.8645, 0.8999], ["O", 0.1549, 0.5962, 0.773], ["Hf", 0.5809, 0.1887, 0.8895], ["O", 0.1208, 0.0189, 0.7287], ["O", 0.5155, 0.5119, 0.9645], ["Hf", 0.9173, 0.9804, 0.8787], ["O", 0.8357, 0.1777, 0.6334], ["O", 0.4838, 0.9664, 0.6353], ["O", 0.6448, 0.6979, 0.6962], ["O", 0.8889, 0.7533, 0.7995], ["O", 0.3114, 0.3607, 0.9072], ["B", 0.2754, 0.1593, 0.86], ["O", 0.8151, 0.445, 0.7885], ["O", 0.5838, 0.171, 0.8432], ["Hf", 0.7918, 0.3685, 0.836], ["O", 0.5027, 0.3027, 0.9211], ["B", 0.4988, 0.2801, 0.9519], ["Hf", 0.4544, 0.9304, 0.7204], ["O", 0.0677, 0.4131, 0.9212], ["Hf", 0.7111, 0.5684, 0.7177], ["Hf", 0.9989, 0.6379, 0.6647], ["B", 0.6908, 0.8345, 0.7056], ["O", 0.046, 0.4869, 0.6335], ["O", 0.8329, 0.4701, 0.729], ["Hf", 0.1155, 0.3201, 0.891], ["O", 0.6258, 0.8864, 0.7238], ["O", 0.4152, 0.9444, 0.8217], ["B", 0.688, 0.3916, 0.6604], ["Hf", 0.7474, 0.6989, 0.8367], ["O", 0.8277, 0.4415, 0.6671], ["O", 0.535, 0.0195, 0.965], ["O", 0.7012, 0.8252, 0.8662], ["O", 0.5041, 0.8313, 0.8881], ["O", 0.269, 0.701, 0.8379], ["O", 0.146, 0.1356, 0.871], ["B", 0.0763, 0.1259, 0.7381], ["O", 0.0053, 0.3114, 0.6701], ["O", 0.9832, 0.98, 0.635], ["O", 0.9387, 0.0724, 0.7466], ["O", 0.7099, 0.5081, 0.8407], ["Hf", 0.0106, 0.6391, 0.7882], ["O", 0.1611, 0.3391, 0.6316], ["B", 0.503, 0.0923, 0.8192], ["O", 0.1344, 0.7899, 0.6358], ["Hf", 0.39, 0.3401, 0.663], ["Hf", 0.6558, 0.302, 0.7617], ["O", 0.3458, 0.0331, 0.721], ["O", 0.8222, 0.9449, 0.6945], ["O", 0.3117, 0.5856, 0.7377], ["Hf", 0.1789, 0.4306, 0.7126], ["O", 0.1541, 0.4661, 0.8598], ["O", 0.0052, 0.1174, 0.9165], ["O", 0.6785, 0.8241, 0.6342], ["B", 0.8588, 0.2114, 0.6621], ["O", 0.1993, 0.8218, 0.9633], ["O", 0.4025, 0.2416, 0.8765], ["O", 0.8576, 0.2255, 0.821], ["O", 0.9183, 0.1684, 0.8676], ["O", 0.1713, 0.2649, 0.7336], ["O", 0.9497, 0.3326, 0.7268], ["O", 0.0664, 0.7887, 0.7541], ["O", 0.6295, 0.3218, 0.9649], ["O", 0.9512, 0.8378, 0.8547], ["O", 0.0121, 0.4845, 0.9653], ["O", 0.3508, 0.7048, 0.6353], ["B", 0.6667, 0.1018, 0.9503], ["O", 0.8412, 0.6657, 0.6346], ["B", 0.9516, 0.0018, 0.9352], ["O", 0.6599, 0.8273, 0.9653], ["O", 0.7596, 0.1515, 0.6829], ["B", 0.1451, 0.5673, 0.8431], ["B", 0.3959, 0.3067, 0.9029], ["O", 0.4094, 0.9861, 0.8898], ["B", 0.9044, 0.1526, 0.8364], ["O", 0.3538, 0.812, 0.7538], ["B", 0.4131, 0.8364, 0.6506], ["B", 0.2754, 0.6648, 0.7555], ["B", 0.5839, 0.7663, 0.8869], ["B", 0.7615, 0.7191, 0.7812], ["O", 0.8555, 0.8743, 0.9199], ["O", 0.8237, 0.6648, 0.9635], ["O", 0.9016, 0.7158, 0.6891], ["Hf", 0.6708, 0.682, 0.9422], ["O", 0.303, 0.4457, 0.6815], ["O", 0.5368, 0.1693, 0.7935], ["O", 0.1575, 0.8198, 0.8145], ["O", 0.2805, 0.1056, 0.834], ["O", 0.634, 0.3207, 0.6345], ["Hf", 0.8041, 0.1067, 0.7224], ["B", 0.0769, 0.3829, 0.6449], ["B", 0.1017, 0.9262, 0.7547], ["O", 0.7763, 0.346, 0.8778], ["O", 0.5713, 0.402, 0.7426], ["B", 0.276, 0.7649, 0.9494], ["O", 0.5739, 0.6563, 0.9032], ["O", 0.7985, 0.1551, 0.9649], ["Hf", 0.8308, 0.8271, 0.6589], ["O", 0.3259, 0.6869, 0.965], ["O", 0.3029, 0.7788, 0.9203], ["O", 0.3259, 0.1834, 0.6334], ["O", 0.6528, 0.7024, 0.7989], ["O", 0.403, 0.8403, 0.6805], ["B", 0.2582, 0.081, 0.7118], ["O", 0.06, 0.5544, 0.7017], ["B", 0.073, 0.415, 0.9506], ["O", 0.5997, 0.4109, 0.6801], ["O", 0.9391, 0.0477, 0.8277], ["O", 0.2789, 0.1711, 0.6908], ["B", 0.2836, 0.8244, 0.8248]]}, "definitions": "The barrier for holes is the channel's valence edge less the insulator's, and that for electrons is the insulator's conduction edge less the channel's. By our own rule, the glass's valence edge passes over one filled level for every 20 anions, which in oxides usually puts it 0.2 to 0.7 eV under the highest, and with nitrogen can put it further. Its conduction edge passes over up to as many empty levels that are spread over fewer than ten atoms.", "run_times": ["r²SCAN and HSE06 on the channel's crystal (8 atoms): 8 s on 16 vCPUs (Intel Xeon).", "melt, quench and vibrations of the glass with PET-MAD, 6 runs (116 atoms): 936 to 1,379 s each on 4 vCPUs (Intel Xeon).", "r²SCAN relaxation of the glass in the DFT code, 6 runs (116 atoms): 225 to 926 s each on 16 vCPUs (AMD EPYC).", "levels of the glass in the DFT code, once with HSE06 and twice with dielectric-dependent PBE0, 6 runs (116 atoms): 407 to 708 s each on 16 vCPUs (AMD EPYC, Intel Xeon).", "melt and quench of the insulator on the channel with PET-MAD, 10 runs (288 atoms): 691 to 1,654 s each on 16 vCPUs (AMD EPYC, Intel Xeon).", "r²SCAN relaxation of the stack in the DFT code, 10 runs (384 atoms): 227 to 401 s each on 16 vCPUs (Intel Xeon)."]}